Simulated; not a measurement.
{"formula": "ScMn2", "space_group": "Cmcm", "property": "plasma frequency and Fermi velocity", "method": {"name": "r²SCAN", "program": "The DFT code and BoltzTraP2 26.3.1", "known_error": "In our tests on 28 metals, its plasma frequencies missed the measured ones by 13% in the median and were mostly too high, most of all in the magnets Fe and FeSn, at 1.7 and 2.6 times the measured."}, "notes": ["BoltzTraP2 interpolated the bands from 193 irreducible k-points. The sums over the Fermi surface are at 300 K, without spin–orbit coupling. The plasma frequency is Drude's, unscreened. All electrons are taken to have one mean free path λ, which isn't calculated. Correlations that make electrons heavier are left out.", "These are the figures of the magnetic order that is given, and can change much with that order.", "The remaining notes are on the crystal's structure and ground state.", "A non-collinear magnetic order, of which none was calculated, may be lower.", "r²SCAN can give a metal moments that are too large, or that the real one lacks, and can choose the wrong order.", "r²SCAN's large moments on Mn made several metals' volumes over 5% too large in our tests."], "caution": "The crystal's structure or ground state is in some doubt; see the notes after the results.", "values": {"plasma_frequency_eV": 2.14, "rms_fermi_velocity_1e5_m_per_s": 1.96, "resistivity_times_mean_free_path_1e-16_ohm_m2": 22.4, "lowest_plasma_frequency_eV": 1.69, "highest_plasma_frequency_eV": 2.82, "resistivity_times_mean_free_path_along_best_axis_1e-16_ohm_m2": 13.0, "resistivity_times_mean_free_path_along_worst_axis_1e-16_ohm_m2": 35.9, "spin_polarisation_of_current_percent": 39}, "structure": {"cell": {"a": 5.269, "b": 8.97, "c": 8.496}, "sites": [["Sc", "8f", 0, 0.3296, 0.0634], ["Mn", "4a", 0, 0, 0], ["Mn", "4c", 0, 0.8121, 0.25], ["Mn", "8g", 0.2488, 0.5684, 0.25]], "relaxed_in": "r²SCAN", "starting_structure": "a calculated one from the Materials Project"}, "ground_state": {"method": "r²SCAN", "program": "dft", "energy_above_hull_meV_per_atom": 7, "magnetic_order": "ferrimagnetic"}, "notes_on_the_results": {"notes": ["The plasma frequency is 2.82 eV along a, 1.70 along c and 1.69 along b, with a root mean square of 2.14.", "The resistivity times λ is 13.0 × 10⁻¹⁶ Ω m² along a, 34.4 along b and 35.9 along c, with a harmonic mean of 22.4.", "The mean plasma frequency is 1.78 eV for the majority spin and 1.18 eV for the minority spin, which add in squares. In these sums the two spins have 0.48 and 0.28 states per eV and atom, with root-mean-square velocities of 2.05 and 1.80 × 10⁵ m/s. With one relaxation time, the current's spin polarisation is 39%, in favour of the majority spin.", "The remaining notes are on the crystal's structure and ground state.", "The crystal's relaxation began in space group P6_3/mmc with 12 atoms in the primitive cell, and didn't keep that symmetry.", "The crystal lies 7 meV per atom above another structure of this formula, one built by analogy with a form of ScFe₂, in space group Fd-3m.", "Its opposed Mn moments are equal, as in an antiferromagnet, and it counts as ferrimagnetic only because no symmetry relates their sites.", "Against the structure on which the magnetic orders were first compared, the lowest one's relaxation strains the crystal by up to 3.5% and shifts atoms by up to 0.16 Å."]}, "run_times": {"this_property": ["r²SCAN single point with band energies, 3 runs (12 atoms, 500 k-points, spin-polarised): from 37 s (bands at 78 k-points) to 63 s (bands at 320 k-points) on 16 vCPUs, summing to 2.3 min.", "BoltzTraP2, band interpolation and Boltzmann transport, 2 runs (12 atoms, 21 bands): 7 s (78 irreducible k-points) and 7 s (193 irreducible k-points) on 4 vCPUs (Intel Xeon).", "Together these used 38 vCPU-minutes."]}}